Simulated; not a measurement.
{"formula": "GdNbO4", "space_group": "I4_1/a", "property": "altermagnetism and spin splitting", "method": {"name": "r²SCAN", "program": "dft", "known_error": "Its classing of a given order agreed with a second analysis for all 137 antiferromagnets in our tests, so it is as sure as the calculated order and structure."}, "notes": ["In the calculated order, spins are opposed in all of the Gd–Gd pairs at 3.83 Å and in none at 5.25 Å. The real crystal's pattern can be another.", "The remaining notes are on the crystal's structure and ground state.", "In a wide-gap oxide of Ti, V, Nb, Ta, Mo or W, the gap in r²SCAN is typically 0 to 15% below the measured edge of absorption, by our tests.", "r²SCAN can choose the wrong magnetic order, or give one to a crystal that really has none."], "values": {"is_altermagnet": false, "largest_spin_moment_within_a_sphere_μB": 6.89}, "structure": {"origin_choice": 2, "cell": {"a": 5.25, "c": 11.139}, "sites": [["Gd", "4a", 0, 0.25, 0.125], ["Nb", "4b", 0, 0.25, 0.625], ["O", "16f", 0.1732, -0.0018, 0.2863]], "relaxed_in": "r²SCAN", "starting_structure": "a calculated one from the Open Quantum Materials Database"}, "ground_state": {"method": "r²SCAN", "program": "dft", "energy_above_hull_meV_per_atom": 0, "magnetic_order": "antiferromagnetic"}, "notes_on_the_results": {"notes": ["It isn't an altermagnet, since an inversion takes one spin's atoms to the other's, which makes the two spins' bands the same at every k-point. None of the orders that were searched is one."]}}